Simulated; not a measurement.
{"material": "amorphous Sc₂O₃ on monolayer WS₂", "family": "amorphous insulators on monolayer channels", "design": {"channel": "WS2", "host": "Sc", "guest": null, "share": 0.3, "nitrogen": 0}, "what": "one periodic stack of amorphous Sc₂O₃ and monolayer WS₂, with two interfaces", "formula": "Sc46W12H8O73S24", "method": "A stack is periodic, with one perfect trigonal prismatic sheet of 12 formula units between the two faces of a film of the insulator. The film was melted and quenched alone by the learned potential PET-MAD, with every mass set to 25 u, and four hydrogens on each face, which extra anions balance (two H₂O in an oxide). Restraints kept it within 21 Å, the anions apart, and each hydrogen on an anion near its face. That potential, with D3's dispersion, laid the sheet on the film and set the stack's height. Then r²SCAN+rVV10 relaxed its atoms for up to about eight steps at Γ, and r²SCAN at one other k-point lined up the sheet and the film's middle by the potentials at their atoms. The insulator's edges are medians over 6 cells of the glass alone, which PET-MAD quenched and r²SCAN relaxed. They are from PBE0 with 1/ε∞ of exact exchange, in one snapshot of PET-MAD's zero-point and 300 K vibrations. The sheet is cut from the 2H crystal, as r²SCAN+rVV10 relaxes that. Its edges are the free sheet's in HSE06, each moved as spin–orbit coupling moves r²SCAN's. The code is our DFT code, but for the crystal, the spin–orbit shifts and the glass's ε∞, which are VASP's.", "check_against_measurements": {"summary": "This method failed its check, against 20 barriers for holes by photoemission on MoS₂ and WS₂ of one or more layers. A change of insulator was 1.31 eV off (root mean square), where 0.5 was allowed and predicting no change gives 1.28. The values were 1.0 eV off, and the worst, one each of TiO₂ and ZnO, 2.5 eV. Three changes of channel on silica were 0.95 eV off, against 0.57. Six conduction edges by internal photoemission were from 0.4 eV too low to 1.4 eV too high. These figures are from before hydrogen was tethered to the anions in the melt. The channel's gap, which the barrier for electrons subtracts, is unchecked, as are the density, the permittivity and the bonds.", "properties": {}}, "caveats": ["The barriers rest on the dipoles of the film's faces, which the potential and the assumed amount of hydrogen set, and the standard errors leave that out. The potential feels no long-range field, and nothing keeps a film unpolarised. So a stack's barriers are for the film's middle, between faces whose own can differ by 2 eV. An insulator that is grown on a sheet may meet it quite differently, and its screening of the sheet's gap isn't included.", "A stack has a gap if r²SCAN gives it over 0.3 eV at its one k-point. The others are averaged in, and the mean is unsound if they are the majority.", "By our own rule, a cell is partly crystallised if its cations' strongest Bragg peak is over half a perfect crystal's. Glassy ones have 0.15 to 0.4 of it, and some lie between.", "The hybrid's gaps of these glasses can miss those of real films by about 2 eV either way. Silica's is 9.9 eV against a measured 8.9 (Afanas'ev and Stesmans, 2000).", "The quick quench leaves defects in some films, such as molecules of water, or silicon with under four anions."], "this_stack": {"electron_barrier_ev": 2.452, "hole_barrier_ev": 1.235, "r2scan_gap_at_one_k_point_ev": 2.297}, "mean_of_all_stacks": {"electron_barrier_ev": 2.327, "hole_barrier_ev": 1.36, "percent_with_a_gap": 100.0}, "partly_crystallised": false, "strongest_bragg_peak_of_the_cations": 0.279, "closest_pair_across_without_hydrogen": {"atoms": "S–O", "angstrom": 2.65}, "hydrogens_on_no_anion": 0, "oxygens_with_two_or_more_hydrogens": 0, "quench_ps": 15.0, "structure_from_learned_potential": {"lattice_angstrom": [[10.97, 0.0, 0.0], [-5.485, 9.5, 0.0], [0.0, 0.0, 22.175]], "sites_fractional": [["W", 0.159, 0.6507, 0.0672], ["S", 0.8268, 0.3172, 0.9969], ["S", 0.8245, 0.3158, 0.1383], ["W", 0.3282, 0.9852, 0.0683], ["S", 0.9912, 0.6508, 0.9975], ["S", 0.9907, 0.6481, 0.1372], ["W", 0.1588, 0.1527, 0.07], ["S", 0.8269, 0.8177, 0.9979], ["S", 0.8254, 0.818, 0.1394], ["W", 0.3257, 0.4842, 0.0687], ["S", 0.9936, 0.1511, 0.998], ["S", 0.9906, 0.1505, 0.1396], ["W", 0.4945, 0.8181, 0.0657], ["S", 0.1589, 0.4835, 0.9979], ["S", 0.1579, 0.4861, 0.1391], ["W", 0.4909, 0.3155, 0.0696], ["S", 0.16, 0.9868, 0.0012], ["S", 0.1597, 0.9829, 0.1392], ["W", 0.6595, 0.6517, 0.0686], ["S", 0.3253, 0.3168, 0.9989], ["S", 0.326, 0.3189, 0.1402], ["W", 0.8259, 0.9846, 0.0681], ["S", 0.4932, 0.6487, 0.9966], ["S", 0.493, 0.6532, 0.1379], ["W", 0.6591, 0.1508, 0.0673], ["S", 0.325, 0.8181, 0.9962], ["S", 0.3298, 0.8177, 0.1353], ["W", 0.8254, 0.4818, 0.068], ["S", 0.492, 0.1515, 0.9973], ["S", 0.4933, 0.1498, 0.1394], ["W", 0.991, 0.8166, 0.0691], ["S", 0.6573, 0.4817, 0.0002], ["S", 0.6601, 0.485, 0.1391], ["W", 0.9916, 0.3167, 0.0684], ["S", 0.6613, 0.9859, 0.9961], ["S", 0.6581, 0.9837, 0.1376], ["Sc", 0.5448, 0.065, 0.6882], ["O", 0.2894, 0.819, 0.4568], ["O", 0.7253, 0.6061, 0.8783], ["Sc", 0.8592, 0.7014, 0.4276], ["Sc", 0.9311, 0.7348, 0.8371], ["O", 0.2994, 0.5764, 0.4217], ["Sc", 0.9892, 0.2764, 0.6763], ["Sc", 0.9471, 0.893, 0.721], ["O", 0.1703, 0.2917, 0.291], ["O", 0.722, 0.7328, 0.5848], ["Sc", 0.8511, 0.4425, 0.4972], ["O", 0.5946, 0.8932, 0.5794], ["Sc", 0.2432, 0.9347, 0.8089], ["O", 0.8045, 0.6105, 0.5087], ["O", 0.1351, 0.3798, 0.6144], ["O", 0.3706, 0.4163, 0.5431], ["Sc", 0.883, 0.3402, 0.7955], ["O", 0.229, 0.7415, 0.7882], ["O", 0.9009, 0.5503, 0.7979], ["O", 0.8844, 0.5282, 0.4141], ["O", 0.8234, 0.8814, 0.4272], ["O", 0.5649, 0.6397, 0.4734], ["O", 0.0873, 0.3836, 0.7756], ["O", 0.3673, 0.3719, 0.3884], ["Sc", 0.4119, 0.7566, 0.648], ["O", 0.5249, 0.0835, 0.5244], ["O", 0.9957, 0.9286, 0.6323], ["O", 0.5543, 0.3451, 0.5019], ["O", 0.0564, 0.8204, 0.7613], ["O", 0.2851, 0.101, 0.5336], ["O", 0.4044, 0.1308, 0.4206], ["O", 0.0622, 0.7991, 0.4029], ["O", 0.7082, 0.6181, 0.3627], ["O", 0.9212, 0.4131, 0.7009], ["Sc", 0.431, 0.8183, 0.8093], ["Sc", 0.6788, 0.8421, 0.4964], ["Sc", 0.1057, 0.0964, 0.3324], ["O", 0.7111, 0.1453, 0.7592], ["O", 0.14, 0.0808, 0.4252], ["Sc", 0.6435, 0.6329, 0.6779], ["O", 0.1052, 0.8567, 0.8816], ["O", 0.4746, 0.2879, 0.8342], ["O", 0.2165, 0.7184, 0.3389], ["O", 0.3818, 0.9383, 0.6229], ["Sc", 0.6238, 0.6999, 0.8323], ["O", 0.3095, 0.6709, 0.5668], ["O", 0.5718, 0.4413, 0.6249], ["Sc", 0.7554, 0.9876, 0.7684], ["Sc", 0.5881, 0.1196, 0.4362], ["O", 0.4349, 0.5842, 0.6688], ["Sc", 0.513, 0.575, 0.3896], ["Sc", 0.2022, 0.947, 0.4621], ["O", 0.4135, 0.6262, 0.8164], ["O", 0.2075, 0.1036, 0.7941], ["O", 0.7425, 0.0332, 0.3117], ["O", 0.9362, 0.6312, 0.2968], ["Sc", 0.8138, 0.9397, 0.6151], ["Sc", 0.4801, 0.2169, 0.5747], ["O", 0.9829, 0.1755, 0.3745], ["Sc", 0.4194, 0.8738, 0.5294], ["O", 0.7837, 0.2368, 0.4848], ["Sc", 0.5968, 0.5298, 0.5384], ["Sc", 0.4456, 0.1466, 0.3325], ["Sc", 0.4098, 0.8041, 0.3816], ["O", 0.1488, 0.305, 0.47], ["O", 0.7454, 0.8478, 0.6983], ["Sc", 0.101, 0.5669, 0.6011], ["Sc", 0.1953, 0.9577, 0.6062], ["O", 0.0918, 0.7353, 0.6378], ["Sc", 0.2508, 0.4984, 0.5081], ["O", 0.6419, 0.2187, 0.623], ["O", 0.8299, 0.634, 0.6791], ["O", 0.6327, 0.8862, 0.8368], ["Sc", 0.983, 0.1069, 0.458], ["Sc", 0.7618, 0.8636, 0.3393], ["Sc", 0.1089, 0.627, 0.4164], ["O", 0.5645, 0.9135, 0.4555], ["Sc", 0.3277, 0.3789, 0.6317], ["Sc", 0.7175, 0.122, 0.5604], ["O", 0.0487, 0.4468, 0.3566], ["O", 0.0689, 0.522, 0.5034], ["O", 0.6907, 0.2632, 0.3681], ["O", 0.275, 0.3378, 0.7284], ["O", 0.8839, 0.4916, 0.5882], ["O", 0.4218, 0.9732, 0.8575], ["O", 0.4928, 0.9968, 0.348], ["O", 0.6159, 0.5745, 0.7666], ["Sc", 0.1784, 0.377, 0.3813], ["Sc", 0.7618, 0.463, 0.3293], ["O", 0.9112, 0.159, 0.8382], ["Sc", 0.9126, 0.7087, 0.5893], ["O", 0.2468, 0.0429, 0.3044], ["O", 0.0803, 0.8411, 0.5335], ["Sc", 0.5653, 0.1497, 0.8203], ["Sc", 0.1029, 0.206, 0.7921], ["Sc", 0.0992, 0.8273, 0.3097], ["O", 0.5617, 0.3425, 0.2876], ["O", 0.6097, 0.3189, 0.7364], ["O", 0.8481, 0.0274, 0.5293], ["Sc", 0.6802, 0.4505, 0.8074], ["O", 0.3314, 0.1842, 0.6477], ["O", 0.9539, 0.9102, 0.3074], ["Sc", 0.2878, 0.5255, 0.7468], ["O", 0.408, 0.0569, 0.7489], ["O", 0.8231, 0.126, 0.637], ["O", 0.842, 0.8422, 0.8063], ["O", 0.5188, 0.8796, 0.7225], ["O", 0.8652, 0.3757, 0.2715], ["Sc", 0.3378, 0.2598, 0.466], ["Sc", 0.7488, 0.4171, 0.6625], ["O", 0.5446, 0.7446, 0.344], ["O", 0.7328, 0.3135, 0.8536], ["Sc", 0.0641, 0.6505, 0.7273], ["Sc", 0.055, 0.5516, 0.2772], ["O", 0.9703, 0.0987, 0.7283], ["Sc", 0.3813, 0.228, 0.7389], ["Sc", 0.8564, 0.2494, 0.335], ["O", 0.2181, 0.6176, 0.6856], ["O", 0.1623, 0.7589, 0.234], ["H", 0.2632, 0.8028, 0.2357], ["H", 0.2467, 0.3246, 0.2626], ["H", 0.6427, 0.0093, 0.3142], ["H", 0.5342, 0.3726, 0.252], ["H", 0.8773, 0.1263, 0.8785], ["H", 0.4217, 0.2741, 0.8706], ["H", 0.1284, 0.9036, 0.9203], ["H", 0.71, 0.5654, 0.9187]]}, "structure_after_r2scan": {"lattice_angstrom": [[10.97, 0.0, 0.0], [-5.485, 9.5, 0.0], [0.0, 0.0, 22.175]], "sites_fractional": [["W", 0.1938, 0.6129, 0.0708], ["S", 0.8597, 0.2778, 0.9994], ["S", 0.8601, 0.2786, 0.1415], ["W", 0.3616, 0.9466, 0.0722], ["S", 0.0269, 0.6132, 0.0001], ["S", 0.0236, 0.6078, 0.1406], ["W", 0.1937, 0.1142, 0.0716], ["S", 0.8617, 0.7804, 0.0014], ["S", 0.8606, 0.7795, 0.1429], ["W", 0.3605, 0.4468, 0.0714], ["S", 0.0269, 0.1124, 0.0003], ["S", 0.0269, 0.1136, 0.1425], ["W", 0.5276, 0.7798, 0.0711], ["S", 0.1939, 0.4462, 0.0002], ["S", 0.1927, 0.4464, 0.142], ["W", 0.5267, 0.2793, 0.0717], ["S", 0.1964, 0.9477, 0.0028], ["S", 0.194, 0.9482, 0.1422], ["W", 0.6942, 0.613, 0.0717], ["S", 0.3605, 0.2801, 0.0006], ["S", 0.3604, 0.2804, 0.1425], ["W", 0.8609, 0.9465, 0.0717], ["S", 0.527, 0.6131, 0.0006], ["S", 0.5275, 0.6133, 0.1423], ["W", 0.694, 0.1127, 0.0711], ["S", 0.3609, 0.7807, 0.0003], ["S", 0.3613, 0.7786, 0.1416], ["W", 0.8592, 0.4438, 0.0701], ["S", 0.5269, 0.1128, 0.0008], ["S", 0.5284, 0.1136, 0.1429], ["W", 0.0273, 0.7794, 0.0722], ["S", 0.6922, 0.4449, 0.0007], ["S", 0.6949, 0.4459, 0.1421], ["W", 0.0264, 0.2791, 0.0708], ["S", 0.6947, 0.9462, 0.0003], ["S", 0.6938, 0.9461, 0.1422], ["Sc", 0.521, 0.0753, 0.6869], ["O", 0.2794, 0.8297, 0.4554], ["O", 0.7003, 0.6105, 0.8786], ["Sc", 0.8543, 0.7147, 0.4292], ["Sc", 0.9046, 0.7368, 0.8325], ["O", 0.2942, 0.5898, 0.4185], ["Sc", 0.9779, 0.2915, 0.6786], ["Sc", 0.9631, 0.944, 0.73], ["O", 0.1711, 0.3074, 0.2897], ["O", 0.7206, 0.7452, 0.5836], ["Sc", 0.8463, 0.4495, 0.495], ["O", 0.5848, 0.9023, 0.5771], ["Sc", 0.218, 0.936, 0.8081], ["O", 0.7925, 0.611, 0.5078], ["O", 0.1297, 0.3944, 0.6174], ["O", 0.3604, 0.4254, 0.5422], ["Sc", 0.868, 0.3521, 0.7986], ["O", 0.2109, 0.7494, 0.7854], ["O", 0.8767, 0.5518, 0.7974], ["O", 0.8785, 0.5411, 0.4121], ["O", 0.8172, 0.8935, 0.4269], ["O", 0.5538, 0.6501, 0.4732], ["O", 0.0786, 0.4046, 0.7711], ["O", 0.3609, 0.3835, 0.387], ["Sc", 0.4067, 0.7675, 0.6446], ["O", 0.5185, 0.0946, 0.5228], ["O", 0.0003, 0.9543, 0.6388], ["O", 0.5417, 0.353, 0.5002], ["O", 0.0317, 0.8199, 0.7592], ["O", 0.276, 0.1088, 0.5317], ["O", 0.3956, 0.1405, 0.4191], ["O", 0.0548, 0.8107, 0.4002], ["O", 0.7049, 0.6344, 0.3627], ["O", 0.9059, 0.4231, 0.7012], ["Sc", 0.4125, 0.8287, 0.808], ["Sc", 0.67, 0.8533, 0.4959], ["Sc", 0.0988, 0.1079, 0.3306], ["O", 0.6961, 0.1602, 0.7607], ["O", 0.1317, 0.0927, 0.4231], ["Sc", 0.6444, 0.6483, 0.6768], ["O", 0.0758, 0.8559, 0.8812], ["O", 0.4445, 0.285, 0.8324], ["O", 0.2087, 0.7299, 0.3372], ["O", 0.371, 0.9497, 0.6211], ["Sc", 0.6148, 0.7196, 0.8309], ["O", 0.3037, 0.6819, 0.5642], ["O", 0.5608, 0.4504, 0.6226], ["Sc", 0.7247, 0.9922, 0.7572], ["Sc", 0.5803, 0.13, 0.4349], ["O", 0.4315, 0.5984, 0.6682], ["Sc", 0.5062, 0.5867, 0.3885], ["Sc", 0.1926, 0.9583, 0.4597], ["O", 0.4041, 0.6416, 0.8142], ["O", 0.1623, 0.0933, 0.7822], ["O", 0.7356, 0.0431, 0.3127], ["O", 0.9306, 0.6433, 0.2928], ["Sc", 0.8197, 0.9524, 0.6138], ["Sc", 0.47, 0.2249, 0.5725], ["O", 0.9775, 0.188, 0.3724], ["Sc", 0.4111, 0.8856, 0.5274], ["O", 0.7763, 0.2431, 0.4832], ["Sc", 0.5871, 0.5385, 0.5372], ["Sc", 0.4398, 0.1596, 0.3313], ["Sc", 0.4032, 0.8154, 0.3799], ["O", 0.1424, 0.3179, 0.4679], ["O", 0.7487, 0.863, 0.6965], ["Sc", 0.0958, 0.5746, 0.5983], ["Sc", 0.1816, 0.9669, 0.6042], ["O", 0.0817, 0.7439, 0.633], ["Sc", 0.25, 0.5136, 0.5043], ["O", 0.6293, 0.2228, 0.6222], ["O", 0.8185, 0.63, 0.6748], ["O", 0.6183, 0.9059, 0.8322], ["Sc", 0.9746, 0.1194, 0.4564], ["Sc", 0.7552, 0.8716, 0.3392], ["Sc", 0.1018, 0.6391, 0.4147], ["O", 0.5545, 0.9226, 0.4539], ["Sc", 0.3222, 0.3923, 0.631], ["Sc", 0.71, 0.1293, 0.5607], ["O", 0.0408, 0.458, 0.3551], ["O", 0.0645, 0.5338, 0.5007], ["O", 0.6839, 0.2764, 0.3667], ["O", 0.2666, 0.3508, 0.7297], ["O", 0.8767, 0.4931, 0.5861], ["O", 0.3936, 0.9747, 0.8591], ["O", 0.4854, 0.0089, 0.3469], ["O", 0.619, 0.5973, 0.7666], ["Sc", 0.1711, 0.3887, 0.3793], ["Sc", 0.7571, 0.4782, 0.3287], ["O", 0.9365, 0.2287, 0.8531], ["Sc", 0.9014, 0.7089, 0.5872], ["O", 0.2405, 0.0544, 0.3031], ["O", 0.0584, 0.8549, 0.5304], ["Sc", 0.5455, 0.1518, 0.8218], ["Sc", 0.0932, 0.2346, 0.7968], ["Sc", 0.0929, 0.8388, 0.3076], ["O", 0.5551, 0.3587, 0.2875], ["O", 0.5848, 0.324, 0.7347], ["O", 0.841, 0.0385, 0.5285], ["Sc", 0.6545, 0.4524, 0.8067], ["O", 0.3228, 0.1937, 0.6464], ["O", 0.9476, 0.9214, 0.3058], ["Sc", 0.279, 0.5406, 0.7434], ["O", 0.3863, 0.0583, 0.7508], ["O", 0.8162, 0.1325, 0.6379], ["O", 0.8306, 0.8618, 0.8077], ["O", 0.5117, 0.8948, 0.7195], ["O", 0.8609, 0.386, 0.2687], ["Sc", 0.3289, 0.2697, 0.4641], ["Sc", 0.735, 0.4205, 0.661], ["O", 0.5381, 0.7559, 0.3427], ["O", 0.7082, 0.3196, 0.8549], ["Sc", 0.0441, 0.6559, 0.723], ["Sc", 0.0498, 0.5628, 0.276], ["O", 0.9472, 0.126, 0.7376], ["Sc", 0.3569, 0.228, 0.7369], ["Sc", 0.8486, 0.2601, 0.3335], ["O", 0.2116, 0.6348, 0.6826], ["O", 0.1702, 0.7697, 0.2321], ["H", 0.2676, 0.8111, 0.244], ["H", 0.2589, 0.3415, 0.2686], ["H", 0.6357, 0.0189, 0.3144], ["H", 0.5197, 0.3932, 0.2562], ["H", 0.8723, 0.1577, 0.8806], ["H", 0.4007, 0.2762, 0.8711], ["H", 0.1184, 0.8426, 0.9166], ["H", 0.697, 0.5774, 0.9192]]}, "definitions": "The barrier for holes is the channel's valence edge less the insulator's, and that for electrons is the insulator's conduction edge less the channel's. By our own rule, the glass's valence edge passes over one filled level for every 20 anions, which in oxides usually puts it 0.2 to 0.7 eV under the highest, and with nitrogen can put it further. Its conduction edge passes over up to as many empty levels that are spread over fewer than ten atoms.", "run_times": ["r²SCAN and HSE06 on the channel in our DFT code, 2 runs (3 to 12 atoms): 22 to 28 s each on 16 vCPUs (AMD EPYC, Intel Xeon).", "melt, quench and vibrations of the glass with PET-MAD, 6 runs (105 atoms): 959 to 2,937 s each on 4 vCPUs (AMD EPYC, Intel Xeon).", "r²SCAN relaxation of the glass in our DFT code, 6 runs (105 atoms): 75 to 466 s each on 16 vCPUs (AMD EPYC, Intel Xeon).", "levels of the glass in our DFT code, once with HSE06 and twice with dielectric-dependent PBE0, 6 runs (105 atoms): 253 to 497 s each on 16 vCPUs (AMD EPYC).", "melt and quench of the film with PET-MAD, 16 runs (127 atoms): 1,315 to 2,535 s each on 4 vCPUs (AMD EPYC, Intel Xeon).", "relaxation of the sheet on the film with PET-MAD and D3, 16 runs (163 atoms): 338 to 581 s each on 4 vCPUs (AMD EPYC).", "r²SCAN+rVV10 relaxation of the stack in our DFT code, 16 runs (163 atoms): 59 to 122 s each on 16 vCPUs (AMD EPYC, Intel Xeon)."]}